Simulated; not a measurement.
{"formula": "SrTe", "space_group": "Fm-3m", "property": "the elastic constants, and the bulk, shear and Young's moduli", "method": {"name": "small strains, starting from the crystal as relaxed in revPBE", "program": "our DFT code", "run_in": "revPBE", "as_run": ["Our DFT code strained the relaxed crystal, in revPBE."], "in_general": "The cell is strained slightly along each independent direction, its atoms are relaxed, and the elastic constants are read from the stresses, in the ground state's own method and magnetic order. The moduli are Hill's means for a dense polycrystal at 0 K. They say how a perfect crystal gives at first, and nothing of when it yields or breaks. Our DFT code, VASP or ABINIT gives the forces and stresses, and our own scripts fit the constants to them. Outside our DFT code they also relax the atoms, and they correct VASP's stress for its cutoff."}, "notes": ["Our DFT code strained the relaxed crystal, in revPBE."], "structure": {"cell": {"a": 6.791}, "sites": [["Sr", "4a", 0, 0, 0], ["Te", "4b", 0.5, 0.5, 0.5]], "relaxed_in": "revPBE", "starting_structure": "a calculated one from the Materials Project"}, "values": {"bulk_modulus_in_GPa": 30, "shear_modulus_in_GPa": 19, "Young's_modulus_in_GPa": 47}, "notes_on_the_results": {"notes": ["Elastic constants in GPa (atoms relaxed under strains of about 1%): C₁₁ = 67.0, C₁₂ = 11.1, C₄₄ = 14.7.", "A polycrystal, by Hill's mean: bulk modulus 29.7 GPa, shear modulus 19.0 GPa, Young's modulus 47.1 GPa, Poisson's ratio 0.24."]}, "run_times": {"this_calculation": ["Our DFT code, revPBE relaxation in a fixed cell for the elastic constants, 2 runs (2 atoms, 6×6×6 k-mesh, 1 step): 2 s each on 4 vCPUs."]}}